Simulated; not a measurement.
{"formula": "La8Ir4Pd", "space_group": "C2/m", "property": "Mössbauer parameters", "of": {"nucleus": "193Ir"}, "method": {"name": "r²SCAN", "program": "dft", "known_error": "These runs use the DFT code's usual PAW data, as the ground state did."}, "notes": ["The hyperfine field rests on the calculated magnetic order, leaves out its orbital and dipolar parts, which can be as large, and isn't given as a value. It has hardly been tested at this nucleus, and may be several times off.", "Spin–orbit coupling is left out, which can move the gradients at and beside Ir. In our tests it moved some heavy elements' by next to nothing, and Bi's in Bi₂Se₃ by over half.", "The gradients are those of the magnetic state, whose order, uneven filling of the orbitals or slight distortion can give a site a gradient or an asymmetry that the structure's symmetry forbids."], "caution": "The crystal's structure or ground state is in some doubt; see the notes after the results.", "values": {"sites": {"Ir1": {"isomer_shift_mm_per_s": 3.56, "quadrupole_splitting_mm_per_s": -1.28, "Vzz_1e21_V_per_m2": -8.28, "asymmetry": 0.07, "Vzz_axis": "at 66° to its shortest bond (to La)", "contact_hyperfine_field_T": null}, "Ir2": {"isomer_shift_mm_per_s": 3.63, "quadrupole_splitting_mm_per_s": -1.23, "Vzz_1e21_V_per_m2": -7.68, "asymmetry": 0.51, "Vzz_axis": "at 64° to its shortest bond (to La)", "contact_hyperfine_field_T": null}}, "mean_isomer_shift_mm_per_s": 3.6}, "structure": {"cell": {"a": 17.999, "b": 4.269, "c": 13.124, "beta": 125.79}, "sites": [["La", "4i", 0.0617, 0, 0.6794], ["La", "4i", 0.1795, 0, 0.0375], ["La", "4i", 0.3025, 0, 0.4353], ["La", "4i", 0.4484, 0, 0.802], ["Ir", "4i", 0.1232, 0, 0.3899], ["Ir", "4i", 0.3704, 0, 0.1444], ["Pd", "2a", 0, 0, 0]], "relaxed_in": "r²SCAN", "starting_structure": "a calculated one from the Alexandria database"}, "ground_state": {"method": "r²SCAN", "program": "dft", "energy_above_hull_meV_per_atom": 13, "magnetic_order": "ferromagnetic", "kind_of_order_is_decided_in_this_method": false}, "notes_on_the_results": {"notes": ["The parameters are for atoms at rest. Velocities are for the γ ray of 73 keV. The splitting has the sign of eQVzz, for the ground level's tabulated quadrupole moment Q of +751 mb (Stone, IAEA, INDC(NDS)-0833, 2021). A site's number counts its element's sites in the structure's order.", "At Ir1 the calculation gives a contact hyperfine field of +11.3 T, counted as positive along the crystal's net spin moment.", "At Ir2 the calculation gives a contact hyperfine field of +15.7 T, counted as positive along the crystal's net spin moment.", "The isomer shift is against Ir metal, from the density at the nucleus by a straight line that is fitted to the measured shifts of 7 sites. So few sites make the known error itself unsure, and five of them are complex ions, which we calculated in salts of our own choice.", "The remaining notes are on the crystal's structure and ground state.", "The magnetic order is undecided, since the lowest states are too close to rank with confidence. DFT often gives a metal weak moments that the real one lacks, so this one's may not be real."]}, "run_times": {"this_property": ["r²SCAN single point with electric field gradients (13 atoms, 450 k-points, spin-polarised): 4.4 min on 16 vCPUs (Intel Xeon).", "r²SCAN single point with electric field gradients on a coarser k-mesh as a check (13 atoms, 240 k-points, spin-polarised): 2.7 min on 16 vCPUs (Intel Xeon).", "Together these used 1.9 vCPU-hours."]}}